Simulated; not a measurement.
{"formula": "IrSb3", "space_group": "Im-3", "property": "relaxed structure and ground state", "method": {"name": "r²SCAN+D3", "program": "dft", "in_general": "The crystal is relaxed with density functional theory in a plane-wave PAW code, using r²SCAN+D3, with spin. That is r²SCAN, a meta-GGA functional, with the D3(BJ) correction for dispersion forces. DFT starts from a learned potential's guess (PET-MAD or PET-OMat) where that lies near the starting structure, and from the starting structure too where the guess goes far. A few collinear magnetic orders are tried wherever a moment survives, and the relaxation keeps the starting symmetry unless such an order lowers it. All this is at 0 K, for perfectly ordered crystals, without zero-point energy, spin–orbit coupling or a Hubbard U. D3 adds an attraction between pairs of atoms, whose strength goes by their elements and their numbers of neighbours. It is used with Becke–Johnson damping and without its three-body term. D4 has one, but its pair terms differ too, since they depend on charges and have other fitted numbers. In the binding between layers, chains or molecules, that difference outweighed the triples in about half of 38 crystals that we compared. For some elements the pairs' strength can change abruptly with the number of neighbours, which put steps of up to 75 meV per atom in the energies of their measured crystals as we scaled the cells. Such steps turned up with Cr, Mn, Fe, Co, Ni, Ge, Mo, Tc, Ru, Pd, In, Sn, W, Re, Tl and Pb, though seldom with some of them."}, "structure": {"cell": {"a": 9.282}, "sites": [["Ir", "8c", 0.25, 0.25, 0.25], ["Sb", "24g", 0, 0.1532, 0.3398]], "relaxed_in": "r²SCAN+D3", "starting_structure": "a measured one from the Crystallography Open Database", "before_relaxation": {"space_group": "Im-3", "cell": {"a": 9.249}, "sites": [["Ir", "8c", 0.25, 0.25, 0.25], ["Sb", "24g", 0, 0.157, 0.343]]}}, "values": {"volume_Å3_per_atom": 24.99, "density_g_per_cm3": 9.26, "formation_energy_eV_per_atom": -0.4, "band_gap_eV": 0.42, "least_direct_gap_eV": 0.42, "magnetic_order": "none"}, "measured": ["Measured at an unlisted temperature: a = 9.249 Å (Kjekshus and Pedersen, Acta Crystallographica 14, 1065, 1961; COD 2310426). The relaxed volume is 1.1% larger. In the measured cell, the relaxed fractional coordinates put every atom within 0.05 Å of its measured place."], "notes_on_the_results": {"notes": ["Relaxed IrSb₃: space group Im-3, 16 atoms in the primitive cell, 24.99 Å³ per atom, 9.26 g/cm³", "Neighbours: Ir has 6 Sb at 2.62 Å [octahedron, angles 85 to 95°]. Sb has 2 Ir at 2.62 Å and 2 Sb at 2.84 and 2.97 Å.", "Formation energy: −0.400 eV per atom, from fcc Ir (space group Fm-3m) and rhombohedral Sb (space group R-3m).", "Magnetism: no moments survive from a start with parallel spins.", "Band gap (r²SCAN+D3): 0.42 eV, direct, at Γ."]}, "run_times": {"this_calculation": ["r²SCAN+D3 single point, 3 runs (16 atoms): from 8 s (3×3×3 k-mesh, spin-polarised) to 16 s (128 k-points) on 4 vCPUs (AMD EPYC), summing to 33 s.", "r²SCAN+D3 relaxation (16 atoms, 4×4×4 k-mesh, 5 steps): 6 s on 16 vCPUs (AMD EPYC).", "r²SCAN+D3 single point with band energies, 2 runs (16 atoms, 4×4×4 k-mesh): 7 s (bands at 2 k-points) and 14 s (bands at 23 k-points) on 4 vCPUs (AMD EPYC).", "s-dftd3, D3 dispersion energies at several volumes (16 atoms): 1 s on 4 vCPUs (AMD EPYC).", "Together these used 5.3 vCPU-minutes."]}}